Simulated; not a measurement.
{"material": "amorphous Al₀.₉La₀.₁O₁.₅ on InGaAs₂", "family": "amorphous insulators on silicon, germanium and other cubic channels", "design": {"channel": "InGaAs2", "host": "Al", "guest": "La", "share": 0.1, "nitrogen": 0}, "what": "one periodic stack of amorphous Al₀.₉La₀.₁O₁.₅ and InGaAs₂(001), with two interfaces", "formula": "Al59Ga24In24La7As40O111", "method": "A stack is periodic, with two abrupt interfaces on InGaAs₂(001), and has no native oxide, interlayer, hydrogen or fixed charge. Both of the channel's faces end in Ga and In. The insulator has just enough extra anions to take the electrons of the faces' cut bonds. The channel is an unstrained, ordered cell of eight atoms, and not a random alloy. The insulator was melted and quenched between the faces by the learned potential PET-MAD, with every mass set to 25 u, under restraints that keep the channel whole, its back bonds free of anions, the anions apart and the film unpolarised. Then r²SCAN relaxed it for up to about eight steps at one k-point, with the channel's inner planes held, and lined up the two sides by the potentials at their atoms. The insulator's edges are medians over 6 cells of the glass alone, which PET-MAD quenched and r²SCAN relaxed. They are from PBE0 with 1/ε∞ of exact exchange, in one snapshot of PET-MAD's zero-point and 300 K vibrations. The channel's edges are HSE06's at r²SCAN's lattice, with the valence edge raised as spin–orbit coupling raises r²SCAN's. The code is our DFT code, but for the channel's lattice and spin–orbit shift and the glass's ε∞, which are VASP's.", "check_against_measurements": {"summary": "This method failed its check, against internal photoemission from one group on 12 channels and photoemission from seven groups on silicon. Between channels, a change in the insulator's conduction edge over the channel's valence edge was 0.68 eV off (root mean square), where 0.5 was allowed and predicting no change gives 0.70. A change of insulator was 0.69 eV off for electrons, against 0.64, and 0.87 for holes, against 0.92. Without silica, both were about twice as far off as predicting no change. Against internal photoemission, the conduction edges of insulators other than silica lay 0.5 eV too low on silicon, on average, and 0.5 eV too high on germanium. Barriers for holes were 0.7 eV too high on average, and Al₂O₃'s and HfO₂'s on silicon 0.9 to 2.3 eV too high. Nine of the alloy channels weren't compared, SiGe among them. The channel's gap, which the barrier for electrons subtracts, is unchecked, as are the density, the permittivity and the bonds.", "properties": {}}, "caveats": ["The potential feels no long-range field, and it sets where the ions near the interface end up, and so the interface's dipole. Melting eight pairs again in r²SCAN moved their mean barriers by up to 0.7 eV, and the standard errors leave that out.", "A stack has a gap if r²SCAN gives it over 0.3 eV at its one k-point. The others are averaged in, and the mean is unsound if they are the majority.", "By our own rule, a cell is partly crystallised if its cations' strongest Bragg peak is over half a perfect crystal's. Glassy ones have 0.15 to 0.4 of it, and some lie between.", "The hybrid's gaps of these glasses can miss those of real films by about 2 eV either way. Silica's is 9.9 eV against a measured 8.9 (Afanas'ev and Stesmans, 2000)."], "against_photoemission": "This very pair wasn't compared. In the check's Al₂O₃ on InGaAs₂, the insulator's conduction edge over the channel's valence edge is 0.27 eV below one group's measured value, and the barrier for holes is 1.33 eV above what follows from that group's gap of the insulator. This design may miss by another amount.", "this_stack": {"electron_barrier_ev": 2.414, "hole_barrier_ev": 4.131, "r2scan_gap_at_one_k_point_ev": 1.199}, "mean_of_all_stacks": {"electron_barrier_ev": 2.907, "hole_barrier_ev": 3.636, "percent_with_a_gap": 100.0}, "partly_crystallised": false, "strongest_bragg_peak_of_the_cations": 0.142, "mean_atom_of_the_channel_faces": {"bonds_to_insulator_anions": 2.25, "bonds_to_insulator_cations": 0.188, "bonds_along_the_face": 0.0, "share_with_under_four_bonds": 0.062}, "largest_force_left_ev_angstrom": 0.071, "quench_ps": 13.8, "structure_from_learned_potential": {"lattice_angstrom": [[11.782, 0.0, 0.0], [0.0, 11.782, 0.0], [0.0, 0.0, 32.724]], "sites_fractional": [["Ga", 0.0117, 0.9988, 0.4514], ["In", 0.2158, 0.2381, 0.4664], ["Ga", 0.0161, 0.5191, 0.4382], ["In", 0.2477, 0.7387, 0.4502], ["Ga", 0.4953, 0.0042, 0.4511], ["In", 0.7806, 0.2872, 0.448], ["Ga", 0.5544, 0.5337, 0.4398], ["In", 0.7841, 0.7822, 0.4453], ["As", 0.1283, 0.3712, 0.4064], ["As", 0.3763, 0.1392, 0.4121], ["As", 0.131, 0.8808, 0.4052], ["As", 0.3974, 0.6319, 0.4052], ["As", 0.627, 0.3749, 0.4007], ["As", 0.8943, 0.1308, 0.408], ["As", 0.6277, 0.8942, 0.4052], ["As", 0.8983, 0.6445, 0.3989], ["Ga", 0.0056, 0.252, 0.3606], ["In", 0.2604, 0.0105, 0.3609], ["Ga", 0.0142, 0.763, 0.3576], ["In", 0.2609, 0.505, 0.361], ["Ga", 0.4978, 0.2511, 0.3613], ["In", 0.7596, 0.0121, 0.3598], ["Ga", 0.5101, 0.7609, 0.3613], ["In", 0.7597, 0.5106, 0.3587], ["As", 0.1151, 0.125, 0.315], ["As", 0.385, 0.375, 0.315], ["As", 0.1151, 0.625, 0.315], ["As", 0.385, 0.875, 0.315], ["As", 0.6151, 0.125, 0.315], ["As", 0.885, 0.375, 0.315], ["As", 0.6151, 0.625, 0.315], ["As", 0.885, 0.875, 0.315], ["Ga", 0.0, 0.0, 0.27], ["In", 0.25, 0.25, 0.27], ["Ga", 0.0, 0.5, 0.27], ["In", 0.25, 0.75, 0.27], ["Ga", 0.5, 0.0, 0.27], ["In", 0.75, 0.25, 0.27], ["Ga", 0.5, 0.5, 0.27], ["In", 0.75, 0.75, 0.27], ["As", 0.1151, 0.375, 0.225], ["As", 0.385, 0.125, 0.225], ["As", 0.1151, 0.875, 0.225], ["As", 0.385, 0.625, 0.225], ["As", 0.6151, 0.375, 0.225], ["As", 0.885, 0.125, 0.225], ["As", 0.6151, 0.875, 0.225], ["As", 0.885, 0.625, 0.225], ["Ga", 0.0, 0.25, 0.18], ["In", 0.25, 0.0, 0.18], ["Ga", 0.0, 0.75, 0.18], ["In", 0.25, 0.5, 0.18], ["Ga", 0.5, 0.25, 0.18], ["In", 0.75, 0.0, 0.18], ["Ga", 0.5, 0.75, 0.18], ["In", 0.75, 0.5, 0.18], ["As", 0.1151, 0.125, 0.135], ["As", 0.385, 0.375, 0.135], ["As", 0.1151, 0.625, 0.135], ["As", 0.385, 0.875, 0.135], ["As", 0.6151, 0.125, 0.135], ["As", 0.885, 0.375, 0.135], ["As", 0.6151, 0.625, 0.135], ["As", 0.885, 0.875, 0.135], ["Ga", 0.0009, 0.9917, 0.0914], ["In", 0.2486, 0.2528, 0.0915], ["Ga", 0.9984, 0.5032, 0.0907], ["In", 0.2529, 0.7443, 0.0891], ["Ga", 0.5015, 0.9981, 0.0916], ["In", 0.7448, 0.2573, 0.0916], ["Ga", 0.4994, 0.509, 0.089], ["In", 0.7529, 0.7459, 0.0865], ["As", 0.1184, 0.3806, 0.0475], ["As", 0.3906, 0.1303, 0.0496], ["As", 0.1117, 0.8689, 0.0453], ["As", 0.3716, 0.6122, 0.0414], ["As", 0.6292, 0.3943, 0.0458], ["As", 0.8795, 0.118, 0.049], ["As", 0.6036, 0.8735, 0.0413], ["As", 0.883, 0.6077, 0.0412], ["Ga", 0.0134, 0.235, 0.0114], ["In", 0.2498, 0.0072, 0.0092], ["Ga", 0.0276, 0.714, 0.0023], ["In", 0.2496, 0.4584, 0.9878], ["Ga", 0.496, 0.2734, 0.01], ["In", 0.6975, 0.0534, 0.0096], ["Ga", 0.45, 0.7698, 0.0005], ["In", 0.797, 0.4472, 0.987], ["Al", 0.666, 0.267, 0.7034], ["O", 0.0191, 0.1274, 0.923], ["O", 0.2239, 0.4433, 0.8368], ["O", 0.5983, 0.9905, 0.6051], ["Al", 0.1477, 0.1921, 0.9397], ["O", 0.5548, 0.283, 0.7363], ["O", 0.5408, 0.0899, 0.4935], ["O", 0.9338, 0.8785, 0.4732], ["O", 0.0508, 0.0787, 0.8364], ["O", 0.9098, 0.7069, 0.8781], ["O", 0.1565, 0.6448, 0.8183], ["O", 0.8045, 0.1502, 0.592], ["Al", 0.9121, 0.8178, 0.524], ["O", 0.8963, 0.0701, 0.7815], ["O", 0.0876, 0.1147, 0.6786], ["O", 0.5556, 0.6578, 0.6712], ["O", 0.5664, 0.7152, 0.5286], ["Al", 0.5668, 0.2108, 0.52], ["Al", 0.4537, 0.9813, 0.595], ["O", 0.6719, 0.6309, 0.4521], ["O", 0.4293, 0.878, 0.762], ["Al", 0.6217, 0.731, 0.9211], ["Al", 0.7927, 0.3062, 0.6424], ["Al", 0.4219, 0.5858, 0.6858], ["O", 0.3928, 0.4297, 0.6925], ["O", 0.967, 0.7699, 0.9536], ["O", 0.9361, 0.292, 0.6523], ["Al", 0.4333, 0.4543, 0.5222], ["Al", 0.8882, 0.9133, 0.6775], ["O", 0.3037, 0.7334, 0.512], ["Al", 0.3206, 0.8125, 0.727], ["O", 0.9351, 0.538, 0.6054], ["Al", 0.7929, 0.521, 0.5872], ["Al", 0.9486, 0.9795, 0.8193], ["Al", 0.2623, 0.8435, 0.5471], ["O", 0.6474, 0.0461, 0.7719], ["Al", 0.8792, 0.6664, 0.9292], ["O", 0.6696, 0.3962, 0.9466], ["O", 0.4796, 0.0477, 0.8881], ["Al", 0.9023, 0.2178, 0.9232], ["O", 0.8784, 0.4635, 0.7502], ["O", 0.9068, 0.2945, 0.9725], ["Al", 0.6586, 0.1202, 0.6094], ["O", 0.4187, 0.8699, 0.6316], ["Al", 0.1104, 0.5309, 0.8473], ["La", 0.6657, 0.0132, 0.8561], ["Al", 0.0793, 0.0448, 0.6301], ["Al", 0.3802, 0.0842, 0.7152], ["O", 0.8968, 0.5826, 0.6897], ["O", 0.51, 0.4536, 0.8476], ["O", 0.9124, 0.5247, 0.9448], ["O", 0.376, 0.6642, 0.7286], ["O", 0.4131, 0.8796, 0.5543], ["Al", 0.5192, 0.3076, 0.8497], ["O", 0.361, 0.8891, 0.9789], ["O", 0.2215, 0.2153, 0.5353], ["O", 0.7365, 0.4262, 0.8456], ["O", 0.5501, 0.5015, 0.4951], ["Al", 0.5471, 0.1655, 0.7733], ["O", 0.5828, 0.8462, 0.8894], ["Al", 0.5642, 0.9333, 0.7459], ["O", 0.0445, 0.1098, 0.5811], ["Al", 0.2771, 0.3195, 0.8162], ["O", 0.3986, 0.775, 0.8406], ["O", 0.9451, 0.6838, 0.7827], ["Al", 0.1863, 0.0715, 0.8126], ["Al", 0.7844, 0.0763, 0.7479], ["O", 0.7725, 0.228, 0.7391], ["O", 0.7779, 0.5261, 0.5335], ["O", 0.9394, 0.3404, 0.8928], ["O", 0.8982, 0.3207, 0.5453], ["O", 0.1526, 0.347, 0.6656], ["O", 0.14, 0.6229, 0.9805], ["O", 0.3112, 0.3571, 0.6055], ["O", 0.9203, 0.2854, 0.8085], ["O", 0.5472, 0.6354, 0.8016], ["O", 0.8127, 0.7805, 0.6698], ["O", 0.0306, 0.714, 0.6398], ["O", 0.7034, 0.2706, 0.5056], ["Al", 0.0919, 0.7473, 0.787], ["Al", 0.1895, 0.6417, 0.9296], ["O", 0.3741, 0.2556, 0.8504], ["O", 0.2901, 0.4601, 0.5081], ["Al", 0.9019, 0.0395, 0.5842], ["O", 0.6019, 0.1774, 0.979], ["O", 0.7615, 0.1734, 0.9132], ["O", 0.7428, 0.6328, 0.6172], ["O", 0.0318, 0.889, 0.7011], ["O", 0.4061, 0.3628, 0.9769], ["Al", 0.0256, 0.1766, 0.7891], ["O", 0.2384, 0.7807, 0.6811], ["O", 0.5913, 0.208, 0.8213], ["Al", 0.6793, 0.6293, 0.5064], ["O", 0.617, 0.2139, 0.5708], ["O", 0.0827, 0.1116, 0.484], ["Al", 0.4001, 0.1703, 0.8949], ["Al", 0.8877, 0.6421, 0.8306], ["O", 0.3097, 0.5526, 0.9351], ["Al", 0.1331, 0.0892, 0.5352], ["O", 0.3915, 0.1152, 0.5886], ["Al", 0.8772, 0.3856, 0.8463], ["O", 0.1837, 0.9553, 0.533], ["La", 0.0214, 0.8787, 0.8962], ["O", 0.4293, 0.8694, 0.466], ["O", 0.1802, 0.5575, 0.5763], ["Al", 0.7819, 0.5078, 0.7113], ["La", 0.3499, 0.5801, 0.7971], ["O", 0.7316, 0.3929, 0.6847], ["O", 0.0351, 0.8586, 0.8177], ["O", 0.0991, 0.5475, 0.9005], ["O", 0.6309, 0.8383, 0.8098], ["Al", 0.3364, 0.8683, 0.8048], ["O", 0.1323, 0.3456, 0.9445], ["O", 0.1735, 0.2222, 0.8047], ["O", 0.5946, 0.6359, 0.8789], ["Al", 0.0946, 0.6876, 0.5893], ["Al", 0.9602, 0.5954, 0.7399], ["O", 0.2303, 0.8072, 0.7719], ["O", 0.8045, 0.0023, 0.7046], ["O", 0.3561, 0.5972, 0.6381], ["La", 0.0505, 0.3745, 0.5909], ["Al", 0.7599, 0.2702, 0.5576], ["O", 0.1262, 0.6052, 0.4689], ["O", 0.8929, 0.4288, 0.4622], ["O", 0.1944, 0.7809, 0.91], ["O", 0.9412, 0.9809, 0.6326], ["O", 0.3471, 0.2203, 0.6912], ["Al", 0.1689, 0.5412, 0.5161], ["La", 0.4902, 0.4907, 0.9267], ["Al", 0.3475, 0.239, 0.566], ["O", 0.4397, 0.5353, 0.5677], ["O", 0.2757, 0.1365, 0.9207], ["Al", 0.5492, 0.7536, 0.8437], ["O", 0.0155, 0.7329, 0.5486], ["O", 0.0424, 0.4679, 0.5259], ["O", 0.0876, 0.6664, 0.73], ["O", 0.7056, 0.6187, 0.7314], ["O", 0.2784, 0.9741, 0.7131], ["O", 0.5245, 0.2689, 0.9035], ["O", 0.7423, 0.6905, 0.9446], ["Al", 0.6498, 0.2521, 0.9345], ["Al", 0.8996, 0.4439, 0.5146], ["Al", 0.0943, 0.7547, 0.6869], ["O", 0.2215, 0.7726, 0.5926], ["Al", 0.0213, 0.4343, 0.9253], ["O", 0.853, 0.9566, 0.8592], ["La", 0.5236, 0.7056, 0.6014], ["O", 0.6442, 0.8143, 0.7327], ["Al", 0.3181, 0.5153, 0.5963], ["Al", 0.8832, 0.3174, 0.7583], ["O", 0.2864, 0.9818, 0.8327], ["Al", 0.884, 0.6563, 0.6415], ["Al", 0.6389, 0.5387, 0.8375], ["O", 0.5168, 0.0332, 0.7096], ["Al", 0.1303, 0.0059, 0.7145], ["O", 0.8753, 0.9376, 0.5508], ["La", 0.3724, 0.8908, 0.9068], ["Al", 0.405, 0.3123, 0.7323], ["O", 0.0081, 0.2584, 0.7384], ["O", 0.6832, 0.2031, 0.6556], ["O", 0.752, 0.3803, 0.599], ["O", 0.1401, 0.1489, 0.9921], ["Al", 0.4517, 0.7956, 0.5105], ["O", 0.1169, 0.0571, 0.7637], ["O", 0.3522, 0.3842, 0.7748], ["O", 0.7476, 0.6352, 0.8146], ["O", 0.7916, 0.737, 0.5075], ["Al", 0.6785, 0.7245, 0.692], ["Al", 0.0477, 0.2583, 0.6866], ["O", 0.3992, 0.1591, 0.7632], ["Al", 0.2741, 0.8507, 0.6354], ["O", 0.2008, 0.9735, 0.6301], ["Al", 0.6629, 0.7125, 0.7766], ["Al", 0.3, 0.3372, 0.661], ["O", 0.5013, 0.7087, 0.9515], ["O", 0.963, 0.508, 0.8355], ["O", 0.4452, 0.3017, 0.5299]]}, "structure_after_r2scan": {"lattice_angstrom": [[11.782, 0.0, 0.0], [0.0, 11.782, 0.0], [0.0, 0.0, 32.724]], "sites_fractional": [["Ga", 0.0032, 0.9964, 0.4506], ["In", 0.2072, 0.2458, 0.4714], ["Ga", 0.0023, 0.509, 0.4382], ["In", 0.2359, 0.7278, 0.4494], ["Ga", 0.4832, 0.9945, 0.4496], ["In", 0.763, 0.2801, 0.4471], ["Ga", 0.541, 0.5266, 0.4391], ["In", 0.775, 0.7753, 0.4441], ["As", 0.1199, 0.3638, 0.4072], ["As", 0.3686, 0.1398, 0.4133], ["As", 0.1252, 0.8776, 0.4057], ["As", 0.3895, 0.63, 0.4036], ["As", 0.6194, 0.3733, 0.3984], ["As", 0.886, 0.1284, 0.408], ["As", 0.6201, 0.8882, 0.4046], ["As", 0.8922, 0.6399, 0.3986], ["Ga", 0.0001, 0.248, 0.3606], ["In", 0.2572, 0.0079, 0.3618], ["Ga", 0.0109, 0.7604, 0.3579], ["In", 0.2537, 0.4982, 0.3614], ["Ga", 0.4923, 0.2456, 0.3611], ["In", 0.7547, 0.007, 0.3598], ["Ga", 0.5054, 0.7573, 0.3604], ["In", 0.7558, 0.5058, 0.3583], ["As", 0.1151, 0.125, 0.315], ["As", 0.385, 0.375, 0.315], ["As", 0.1151, 0.625, 0.315], ["As", 0.385, 0.875, 0.315], ["As", 0.6151, 0.125, 0.315], ["As", 0.885, 0.375, 0.315], ["As", 0.6151, 0.625, 0.315], ["As", 0.885, 0.875, 0.315], ["Ga", 0.0, 0.0, 0.27], ["In", 0.25, 0.25, 0.27], ["Ga", 0.0, 0.5, 0.27], ["In", 0.25, 0.75, 0.27], ["Ga", 0.5, 0.0, 0.27], ["In", 0.75, 0.25, 0.27], ["Ga", 0.5, 0.5, 0.27], ["In", 0.75, 0.75, 0.27], ["As", 0.1151, 0.375, 0.225], ["As", 0.385, 0.125, 0.225], ["As", 0.1151, 0.875, 0.225], ["As", 0.385, 0.625, 0.225], ["As", 0.6151, 0.375, 0.225], ["As", 0.885, 0.125, 0.225], ["As", 0.6151, 0.875, 0.225], ["As", 0.885, 0.625, 0.225], ["Ga", 0.0, 0.25, 0.18], ["In", 0.25, 0.0, 0.18], ["Ga", 0.0, 0.75, 0.18], ["In", 0.25, 0.5, 0.18], ["Ga", 0.5, 0.25, 0.18], ["In", 0.75, 0.0, 0.18], ["Ga", 0.5, 0.75, 0.18], ["In", 0.75, 0.5, 0.18], ["As", 0.1151, 0.125, 0.135], ["As", 0.385, 0.375, 0.135], ["As", 0.1151, 0.625, 0.135], ["As", 0.385, 0.875, 0.135], ["As", 0.6151, 0.125, 0.135], ["As", 0.885, 0.375, 0.135], ["As", 0.6151, 0.625, 0.135], ["As", 0.885, 0.875, 0.135], ["Ga", 0.9997, 0.9917, 0.0905], ["In", 0.2471, 0.2533, 0.0916], ["Ga", 0.996, 0.5044, 0.0904], ["In", 0.2504, 0.7456, 0.0885], ["Ga", 0.5009, 0.9975, 0.0912], ["In", 0.7459, 0.2556, 0.0914], ["Ga", 0.4973, 0.509, 0.089], ["In", 0.7513, 0.7463, 0.0864], ["As", 0.1127, 0.3778, 0.0475], ["As", 0.3855, 0.1265, 0.0496], ["As", 0.1059, 0.8655, 0.0435], ["As", 0.3658, 0.6072, 0.0412], ["As", 0.6241, 0.3898, 0.0458], ["As", 0.8738, 0.1138, 0.0478], ["As", 0.599, 0.8686, 0.0406], ["As", 0.8753, 0.6044, 0.0412], ["Ga", 0.0069, 0.2327, 0.0111], ["In", 0.2458, 0.0043, 0.0083], ["Ga", 0.0184, 0.7079, 0.0014], ["In", 0.2404, 0.4532, 0.9874], ["Ga", 0.489, 0.2686, 0.0103], ["In", 0.6921, 0.0476, 0.0082], ["Ga", 0.4433, 0.7636, 0.9999], ["In", 0.7817, 0.4426, 0.9864], ["Al", 0.6473, 0.2541, 0.7027], ["O", 0.0095, 0.1164, 0.9232], ["O", 0.2034, 0.4229, 0.8358], ["O", 0.5853, 0.971, 0.6045], ["Al", 0.1381, 0.182, 0.94], ["O", 0.5351, 0.2672, 0.7354], ["O", 0.5252, 0.073, 0.4941], ["O", 0.9264, 0.8723, 0.4708], ["O", 0.0293, 0.0596, 0.8356], ["O", 0.8932, 0.6911, 0.8767], ["O", 0.1407, 0.6258, 0.8177], ["O", 0.7857, 0.1436, 0.5951], ["Al", 0.9052, 0.8196, 0.5223], ["O", 0.8708, 0.051, 0.7816], ["O", 0.0658, 0.0948, 0.6782], ["O", 0.5331, 0.6383, 0.6701], ["O", 0.5526, 0.6998, 0.5294], ["Al", 0.5467, 0.1969, 0.5188], ["Al", 0.4401, 0.963, 0.5958], ["O", 0.6577, 0.6209, 0.456], ["O", 0.4107, 0.8602, 0.76], ["Al", 0.6093, 0.7157, 0.9196], ["Al", 0.7725, 0.2803, 0.6396], ["Al", 0.4008, 0.5658, 0.6852], ["O", 0.3708, 0.4109, 0.6923], ["O", 0.9539, 0.7593, 0.9521], ["O", 0.9159, 0.2728, 0.651], ["Al", 0.4023, 0.4285, 0.5192], ["Al", 0.8695, 0.8948, 0.6756], ["O", 0.2932, 0.7241, 0.5108], ["Al", 0.3008, 0.7927, 0.7261], ["O", 0.9116, 0.5175, 0.6055], ["Al", 0.7698, 0.5032, 0.588], ["Al", 0.9283, 0.9595, 0.8181], ["Al", 0.2485, 0.832, 0.5461], ["O", 0.6214, 0.0294, 0.7663], ["Al", 0.8661, 0.6545, 0.9283], ["O", 0.6569, 0.3873, 0.9448], ["O", 0.4653, 0.0304, 0.8863], ["Al", 0.8923, 0.2067, 0.9235], ["O", 0.8607, 0.4456, 0.7491], ["O", 0.9039, 0.2927, 0.9708], ["Al", 0.6361, 0.1041, 0.6095], ["O", 0.4015, 0.8499, 0.6308], ["Al", 0.0923, 0.5129, 0.8471], ["La", 0.6494, 0.9927, 0.8532], ["Al", 0.0604, 0.0271, 0.6295], ["Al", 0.3592, 0.0633, 0.7121], ["O", 0.8807, 0.5659, 0.6889], ["O", 0.4929, 0.4373, 0.8457], ["O", 0.8995, 0.5147, 0.9447], ["O", 0.3548, 0.6438, 0.7279], ["O", 0.399, 0.8679, 0.5537], ["Al", 0.5052, 0.2914, 0.8491], ["O", 0.353, 0.8814, 0.9783], ["O", 0.2027, 0.2004, 0.5397], ["O", 0.719, 0.4074, 0.8442], ["O", 0.5073, 0.4638, 0.4871], ["Al", 0.5285, 0.1508, 0.7728], ["O", 0.5698, 0.8294, 0.8874], ["Al", 0.5411, 0.916, 0.7395], ["O", 0.0264, 0.1009, 0.5822], ["Al", 0.2586, 0.2988, 0.8163], ["O", 0.3845, 0.758, 0.8394], ["O", 0.9297, 0.6664, 0.7818], ["Al", 0.1647, 0.0498, 0.8116], ["Al", 0.7633, 0.0588, 0.7461], ["O", 0.7533, 0.211, 0.7382], ["O", 0.7583, 0.5191, 0.5341], ["O", 0.9265, 0.3276, 0.8919], ["O", 0.8744, 0.3087, 0.5446], ["O", 0.1307, 0.3261, 0.6639], ["O", 0.1281, 0.6147, 0.9793], ["O", 0.2925, 0.3397, 0.606], ["O", 0.9016, 0.2673, 0.808], ["O", 0.5303, 0.6178, 0.8001], ["O", 0.795, 0.7626, 0.6682], ["O", 0.0145, 0.6943, 0.6379], ["O", 0.6818, 0.2607, 0.5047], ["Al", 0.0754, 0.7289, 0.7869], ["Al", 0.1733, 0.6296, 0.928], ["O", 0.3599, 0.238, 0.8498], ["O", 0.2559, 0.4218, 0.5056], ["Al", 0.8837, 0.0338, 0.5843], ["O", 0.5928, 0.1723, 0.9793], ["O", 0.7517, 0.1624, 0.9147], ["O", 0.7207, 0.6146, 0.6182], ["O", 0.0128, 0.8691, 0.699], ["O", 0.3977, 0.3572, 0.9774], ["Al", 0.0059, 0.1586, 0.789], ["O", 0.2203, 0.7615, 0.6797], ["O", 0.5757, 0.1908, 0.8202], ["Al", 0.6779, 0.6347, 0.5086], ["O", 0.5984, 0.1941, 0.5694], ["O", 0.0717, 0.1071, 0.4844], ["Al", 0.3877, 0.1532, 0.8943], ["Al", 0.8701, 0.6253, 0.8296], ["O", 0.2961, 0.5438, 0.9329], ["Al", 0.1149, 0.0767, 0.5355], ["O", 0.3781, 0.0977, 0.5922], ["Al", 0.8608, 0.3691, 0.8458], ["O", 0.1653, 0.942, 0.5331], ["La", 0.0073, 0.8691, 0.8957], ["O", 0.422, 0.8577, 0.465], ["O", 0.161, 0.5421, 0.5742], ["Al", 0.7657, 0.4895, 0.7096], ["La", 0.3321, 0.559, 0.7965], ["O", 0.7151, 0.3752, 0.6827], ["O", 0.0179, 0.8412, 0.8168], ["O", 0.0829, 0.5328, 0.9001], ["O", 0.6181, 0.8194, 0.8085], ["Al", 0.32, 0.85, 0.8037], ["O", 0.1231, 0.3351, 0.9439], ["O", 0.1555, 0.2008, 0.8044], ["O", 0.5812, 0.6195, 0.8775], ["Al", 0.0806, 0.6768, 0.5876], ["Al", 0.9433, 0.5773, 0.7393], ["O", 0.2126, 0.7886, 0.7713], ["O", 0.7885, 0.9853, 0.7031], ["O", 0.3372, 0.5758, 0.6368], ["La", 0.0287, 0.3549, 0.5905], ["Al", 0.7365, 0.2572, 0.5565], ["O", 0.1137, 0.5942, 0.4697], ["O", 0.8743, 0.4227, 0.4615], ["O", 0.1798, 0.7691, 0.9083], ["O", 0.9215, 0.9635, 0.6307], ["O", 0.3246, 0.2015, 0.6902], ["Al", 0.1467, 0.5205, 0.5154], ["La", 0.4756, 0.4784, 0.9256], ["Al", 0.3299, 0.2186, 0.5689], ["O", 0.409, 0.5163, 0.5629], ["O", 0.2659, 0.1223, 0.922], ["Al", 0.5348, 0.7358, 0.8421], ["O", 0.0007, 0.7297, 0.5486], ["O", 0.0189, 0.4546, 0.5256], ["O", 0.0711, 0.6463, 0.7286], ["O", 0.6874, 0.6001, 0.7293], ["O", 0.255, 0.955, 0.7121], ["O", 0.5121, 0.2525, 0.9026], ["O", 0.7288, 0.6771, 0.9441], ["Al", 0.6384, 0.2425, 0.9338], ["Al", 0.8769, 0.4327, 0.5142], ["Al", 0.0762, 0.7342, 0.6856], ["O", 0.2097, 0.7565, 0.5912], ["Al", 0.0056, 0.4189, 0.9267], ["O", 0.835, 0.9385, 0.8589], ["La", 0.4971, 0.6834, 0.6006], ["O", 0.6235, 0.7957, 0.7301], ["Al", 0.2961, 0.4955, 0.5953], ["Al", 0.8641, 0.2998, 0.7578], ["O", 0.2676, 0.9632, 0.8312], ["Al", 0.8664, 0.6375, 0.6405], ["Al", 0.6228, 0.5212, 0.8359], ["O", 0.4894, 0.0047, 0.7015], ["Al", 0.108, 0.9865, 0.7141], ["O", 0.8666, 0.9444, 0.5459], ["La", 0.3625, 0.8717, 0.9068], ["Al", 0.3842, 0.2908, 0.7315], ["O", 0.9885, 0.2401, 0.7379], ["O", 0.6577, 0.1858, 0.6556], ["O", 0.7257, 0.3635, 0.5983], ["O", 0.1312, 0.1431, 0.9925], ["Al", 0.4403, 0.7849, 0.5097], ["O", 0.0925, 0.0377, 0.763], ["O", 0.3324, 0.3616, 0.7743], ["O", 0.7312, 0.6161, 0.8123], ["O", 0.7837, 0.7391, 0.5078], ["Al", 0.6593, 0.7041, 0.6897], ["Al", 0.0259, 0.2385, 0.6857], ["O", 0.3841, 0.1362, 0.7602], ["Al", 0.2565, 0.8349, 0.6349], ["O", 0.1817, 0.9559, 0.6284], ["Al", 0.6453, 0.6952, 0.7746], ["Al", 0.2783, 0.3195, 0.661], ["O", 0.4876, 0.7009, 0.9498], ["O", 0.9454, 0.4915, 0.8343], ["O", 0.4218, 0.2797, 0.5311]]}, "definitions": "The barrier for holes is the channel's valence edge less the insulator's, and that for electrons is the insulator's conduction edge less the channel's. By our own rule, the glass's valence edge passes over one filled level for every 20 anions, which in oxides usually puts it 0.2 to 0.7 eV under the highest, and with nitrogen can put it further. Its conduction edge passes over up to as many empty levels that are spread over fewer than ten atoms.", "run_times": ["r²SCAN and HSE06 on the channel's crystal in our DFT code (8 atoms): 279 s on 16 vCPUs (AMD EPYC).", "melt, quench and vibrations of the glass with PET-MAD, 6 runs (120 atoms): 2,777 to 2,895 s each on 4 vCPUs (AMD EPYC).", "r²SCAN relaxation of the glass in our DFT code, 6 runs (120 atoms): 106 to 367 s each on 16 vCPUs (AMD EPYC, Intel Xeon).", "levels of the glass in our DFT code, once with HSE06 and twice with dielectric-dependent PBE0, 6 runs (120 atoms): 172 to 497 s each on 16 vCPUs (AMD EPYC, Intel Xeon).", "melt and quench of the insulator on the channel with PET-MAD, 10 runs (265 atoms): 664 to 1,689 s each on 16 vCPUs (AMD EPYC, Intel Xeon).", "r²SCAN relaxation of the stack in our DFT code, 10 runs (265 atoms): 257 to 719 s each on 16 vCPUs (AMD EPYC, Intel Xeon)."]}